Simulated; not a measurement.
{"property": "XPS core-level shifts at a defect", "host": "germanium", "formula": "Ge", "space_group": "Fd-3m", "defect": "Al on a site of Ge next to Sb on a site of Ge", "symbol": "Al_Ge–Sb_Ge(0)", "charge": 0, "series": ["Core-level shifts of Sb in germanium", "Core-level shifts of Al in germanium", "Core-level shifts of the host's atoms around a guest on a site of Ge next to Sb on a site of Ge in germanium"], "method": "Every value is calculated by DFT, and not measured, in the plane-wave PAW program VASP 6.6.1. The cell has 216 sites, on the measured lattice (at 298 K, doi:10.1107/S0021889875010965), with one mean-value k-point, a cutoff of 410 eV, a finer grid for the density than usual and the PAW files Al_GW, Ge_GW and Sb_d_GW. The Ge that gets a hole has Ge_d_GW instead, whose d shell is in the valence, both with the hole and without, but not in the relaxation or the table of atoms. The start is the lowest state of this charge in an earlier search of many sites, shapes and spins, in r²SCAN and HSE06. Its relaxation is in the meta-GGA r²SCAN, as a closed shell. That state's bonds, charges and core levels are used to choose at most three atoms, within 5.5 Å of the defect. On that structure, r²SCAN, the screened hybrid HSE06 and the GGA PBEsol give each one's binding energy as the difference of two total energies (ΔSCF), without and with a whole core hole. Its electron leaves the cell, the valence electrons relax, and the atoms and the other core electrons are held. The hole has no spin, and there is no spin–orbit coupling. Such an energy holds a constant of the PAW file, so only its shift is given, from a reference in the same supercell. Our own code aligns each cell with the perfect one by its far atoms' core levels, and takes out the potential of a charged defect's images, as Kumagai and Oba's point charges (Phys. Rev. B 89, 195205) in the crystal's calculated static permittivity. Bader charges are from critic2, with the smooth valence density summed in the whole density's basins, so they can differ from all-electron ones. The warm-ups start from neutral atoms' density, which in a charged cell draws a harmless warning from VASP's mixer (BRMIX).", "definitions": "A positive shift is to a higher binding energy. It's that between two peaks of one sample, with one Fermi level, in the limit of few defects. A defect that moves the Fermi level also moves all the peaks together, which isn't counted. A charged defect's own potential is counted, with no screening by free carriers or by a nearby defect of the other sign. The initial-state part is from the Kohn–Sham core level in the ground state, and the screening part is the rest, which is negative where the electrons screen the hole better than at the reference. The final state is the one that an SCF with a closed shell reached, and there are no satellites, widths or intensities. Few atoms lie beside a dilute defect, so a shift doesn't show that its peak could be seen. A small v is a vacancy.", "lab_check": "This method missed its lab check, whose mark was a mean miss of 25%. On 36 shifts of a host's atom with one or two known bonds changed, r²SCAN's mean miss was 0.63 eV, or 56% of the measured shifts' mean size (59% in HSE06 and 52% in PBEsol). Of the 34 that were measured at 0.3 eV or more, it gave 33 the right sign and 1 almost no shift, but it gave the smaller shift of Si–H in silicon the wrong sign. All are lines of O, C, Si, Ge or As, so no metal's line was checked, and none was measured at a lone defect in a bulk crystal. They are of the same bond at a surface, at an interface or in a film, where its strain, screening and charge differ. Our shift was too large in 13 of the 14 where our defect was charged (mostly O–H), and too small in 15 of the 22 where it was neutral. On 6 shifts between two forms of a guest, mostly in heavily doped or implanted samples, r²SCAN's mean miss was 2.55 eV (89%), with every sign right. Most of that miss is from two shifts in SiO₂ between forms of opposite charge, which it made about 2.5 times too large.", "known_error": "In our tests in r²SCAN, a cell about twice as large moved 35 shifts at 16 charged defects by a mean 0.02 eV (1.5% of their mean size) and at most 0.08, and 12 shifts at 6 neutral ones by a mean 0.04 eV (6%) and at most 0.15, at a deep defect in silicon. A cutoff of 600 eV with harder PAW files for the light elements moved 20 shifts by a mean 0.01 eV (0.7%). Like atoms' core levels in the perfect cells differ by up to 0.04 eV, and mostly by under 0.01, so a shift of under 0.1 eV means little. Searching 61 defects again, with three times the random moves, found a lower state at 7 of their 183 stable charges (4%).", "notes": ["With one k-point, atoms that should be alike beside a deep defect in silicon can differ in their places and shifts, and the most shifted of them is the one given. This host's narrow gap probably gives it the same error.", "In our tests on a few gas molecules, the frozen core of this PAW file for Al put two Al 2p shifts a mean 0.15 eV (12%) off all-electron ΔSCF's in PySCF."], "lines": [{"line": "Sb 3d", "atom": "Sb1", "which": "the defect's own Sb", "neighbours_in_r²SCAN": "3 Ge at 2.61 Å and 1 Al at 2.63 Å", "Bader_charge_in_r²SCAN_e": -0.38, "against": "the line of Sb_Ge(+1) in the same crystal", "shift_eV": {"r²SCAN": -0.47, "HSE06": -0.48, "PBEsol": -0.43}, "agreement_between_methods": "The three methods agree on the sign. They span 0.05 eV, or 11% of their mean size.", "parts_in_r²SCAN_eV": {"initial_state": -0.51, "screening": 0.04}, "alignment_and_images_included_in_r²SCAN_eV": -0.15, "reference_sites_in_r²SCAN": [{"neighbours": "4 Ge at 2.62 to 2.63 Å", "Bader_charge_e": -0.01}]}, {"line": "Al 2p", "atom": "Al2", "which": "the defect's own Al", "neighbours_in_r²SCAN": "3 Ge at 2.43 Å and 1 Sb at 2.63 Å", "Bader_charge_in_r²SCAN_e": 1.83, "against": "the line of Al_Ge(-1) in the same crystal", "shift_eV": {"r²SCAN": 0.45, "HSE06": 0.46, "PBEsol": 0.41}, "agreement_between_methods": "The three methods agree on the sign. They span 0.05 eV, or 11% of their mean size.", "parts_in_r²SCAN_eV": {"initial_state": 0.44, "screening": 0.01}, "alignment_and_images_included_in_r²SCAN_eV": 0.17, "reference_sites_in_r²SCAN": [{"neighbours": "4 Ge at 2.44 to 2.45 Å", "Bader_charge_e": 1.84}]}, {"line": "Ge 2p", "atom": "Ge3", "which": "the Ge whose bonds the defect changes most, or one of several such, which is on or near a site of its own, 2.4 Å from the nearest part of the defect", "neighbours_in_r²SCAN": "1 Al at 2.43 Å and 3 Ge at 2.44 Å", "Bader_charge_in_r²SCAN_e": -0.5, "against": "the line of Ge in the perfect crystal", "shift_eV": {"r²SCAN": -0.38, "HSE06": -0.39, "PBEsol": -0.34}, "agreement_between_methods": "The three methods agree on the sign. They span 0.05 eV, or 14% of their mean size.", "parts_in_r²SCAN_eV": {"initial_state": -0.37, "screening": -0.01}, "alignment_and_images_included_in_r²SCAN_eV": 0.03, "reference_sites_in_r²SCAN": [{"neighbours": "4 Ge at 2.45 Å", "Bader_charge_e": 0.0}]}], "structure_in_r²SCAN": {"shape": "One Sb lies on a 4-fold site of Ge, with 3 Ge at 2.61 Å and 1 Al at 2.63 Å. One Al lies on a 4-fold site of Ge, with 3 Ge at 2.43 Å and 1 Sb at 2.63 Å. Those two atoms are 2.63 Å apart.", "largest_force_eV_per_Å": 0.03, "triplet_above_the_closed_shell_at_this_structure_and_k_point_eV": 0.68, "references": {"Al_Ge(-1)": "One Al lies on a 4-fold site of Ge, with 4 Ge at 2.44 to 2.45 Å.", "Sb_Ge(+1)": "One Sb lies on a 4-fold site of Ge, with 4 Ge at 2.62 to 2.63 Å."}, "primitive_cell_Å": ["0.0000 2.8289 -2.8289", "-2.8285 -2.8288 0.0000", "0.0000 2.8289 2.8289"], "supercell_matrix": [[3, 6, 3], [3, 0, 3], [3, 0, -3]], "nearest_image_Å": 17}, "run_times": ["r²SCAN relaxation in VASP, with core levels and a triplet's single point, 3 runs (216 atoms): 1,289 to 1,957 s each on 16 vCPUs (AMD EPYC, Intel Xeon).", "r²SCAN relaxation of the perfect cell in VASP, with core levels (216 atoms): 403 s on 16 vCPUs (AMD EPYC).", "r²SCAN single point in VASP, and its Bader charges in critic2, 4 runs (216 atoms): 751 to 897 s each on 16 vCPUs (AMD EPYC).", "r²SCAN single points without a core hole and with each, in VASP, from a semilocal warm-up, 5 runs (216 atoms): 804 to 1,184 s each on 16 vCPUs (AMD EPYC, Intel Xeon).", "HSE06 single point without a core hole, in VASP, from a semilocal warm-up, 6 runs (216 atoms): 1,335 to 2,588 s each on 16 vCPUs (AMD EPYC, Intel Xeon).", "HSE06 single point with a core hole, in VASP, from a semilocal warm-up, 6 runs (216 atoms): 1,833 to 2,886 s each on 16 vCPUs (AMD EPYC).", "PBEsol single points without a core hole and with each, in VASP, from a semilocal warm-up, 5 runs (216 atoms): 379 to 794 s each on 16 vCPUs (AMD EPYC, Intel Xeon).", "PBEsol single point without a core hole, in VASP, from a semilocal warm-up (216 atoms): 180 s on 16 vCPUs (AMD EPYC)."]}